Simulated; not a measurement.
{"formula": "ScRhZnGa", "space_group": "F-43m", "property": "Bader charges", "method": {"name": "r²SCAN, with Bader's analysis of the density", "program": "our DFT code", "known_error": "In our tests on over 100 crystals, our DFT code's and VASP's mean charges of an element differed by 0.01 e in the median, and by about 0.3 e at most, in perchlorates, where our DFT code's match a calculation with all the electrons."}, "notes": ["A Bader charge is not an oxidation state: in a salt it's usually smaller, and in an alloy it also counts how the atoms share the space.", "Our own script averages the atoms' charges, and gives any maximum of the density on a bond between two like atoms of a non-metal or metalloid to those atoms.", "Electrons between the atoms, as in an electride, count as an atom's unless the density has a maximum there."], "values": {"mean_charges_e": {"Sc": 1.49, "Rh": -1.15, "Zn": -0.09, "Ga": -0.25}, "mean_basin_volumes_Å3": {"Sc": 10.4, "Rh": 20.4, "Zn": 14.0, "Ga": 15.8}}, "structure": {"cell": {"a": 6.233}, "sites": [["Sc", "4a", 0, 0, 0], ["Rh", "4b", 0.5, 0.5, 0.5], ["Zn", "4c", 0.25, 0.25, 0.25], ["Ga", "4d", 0.75, 0.75, 0.75]], "relaxed_in": "r²SCAN", "starting_structure": "a calculated one from the Alexandria database"}, "ground_state": {"method": "r²SCAN", "program": "our DFT code", "energy_above_hull_meV_per_atom": 104, "magnetic_order": "none"}, "run_times": {"this_property": ["Our DFT code, r²SCAN single point with Bader charges (4 atoms, 15×15×15 k-mesh): 15 s on 4 vCPUs (AMD EPYC)."]}}